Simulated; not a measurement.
{"formula": "TiPt6Sb", "space_group": "P4/mmm", "property": "relaxed structure and formation energy", "method": {"name": "r²SCAN", "program": "our DFT code", "known_error": "On alloys and other crystals with few anions or none in our tests, it missed measured formation enthalpies by 0.05 eV per atom and volumes by 1.5% on average. Its competing phases and elements may have used any of our builds. Put on one zero, their energies agreed within 0.13 meV per atom in nine of ten, but about one magnetic run in fifty ended in another state."}, "notes": ["A learned potential took the relaxation's first steps, and DFT finished it. No distortion of lower symmetry was looked for, except any that an order of spins or orbitals brings, so the crystal may be unstable against one.", "The values with spin–orbit coupling rest on a further run, with no atom moved. All the others leave it out. In our tests on six compounds, our DFT code and VASP differed by 0.01 eV per atom on average in the coupling's effect on the formation energy.", "The hull is built from a list of measured and predicted phases of these elements, in the same method. Most of those were relaxed by a learned potential and then loosely by DFT, which in a few left the potential's cell as it was.", "In our tests the cohesive energies of 22 transition metals missed by 0.4 eV per atom on average, and a compound carries its elements' errors in proportion.", "The states at the Fermi level are averaged over about 0.1 eV.", "A label such as Pt1 counts that element's sites, in the structure's order.", "The formation energy is relative to ω-Ti (lower in r²SCAN than its usual form), fcc Pt and rhombohedral Sb.", "Our list of phases has no other structure of this formula, so none was compared."], "values": {"formation_energy_eV_per_atom": -0.528, "energy_above_hull_meV_per_atom": 80, "cohesive_energy_eV_per_atom": 5.69, "band_gap_eV": 0.0, "states_at_fermi_level_per_eV_per_atom": 0.65, "unenhanced_sommerfeld_coefficient_mJ_per_K2_per_mol_of_atoms": 1.52, "density_g_per_cm3": 17.51, "volume_Å3_per_atom": 15.88, "magnetic_order": "none", "formation_energy_with_spin_orbit_eV_per_atom": -0.498, "band_gap_with_spin_orbit_eV": 0.0, "states_at_fermi_level_with_spin_orbit_per_eV_per_atom": 0.66, "dimensions_of_bonding": 3, "is_polar": false, "nearest_neighbours_Å": {"Pt–Pt": 2.75, "Ti–Pt": 2.75, "Pt–Sb": 2.81}, "neighbours": {"Ti": "12 Pt (8 at 2.75 and 4 at 2.81 Å) [cuboctahedron]", "Pt1": "8 Pt at 2.75 Å and 4 Ti at 2.81 Å [cuboctahedron]", "Pt2": "4 Sb at 2.81 Å and 8 Pt at 2.92 Å [cuboctahedron]", "Pt3": "2 Ti at 2.75 Å, 8 Pt (2 at 2.75, 4 at 2.81 and 2 at 2.92 Å) and 2 Sb at 2.92 Å [cuboctahedron]", "Sb": "12 Pt (4 at 2.81 and 8 at 2.92 Å) [cuboctahedron]"}, "shortest_distances_of_other_pairs_Å": {"Ti–Ti": 3.97, "Sb–Sb": 3.97}, "lowest_mixture_of_other_formulas": [{"formula": "TiPt5", "space_group": "Cmmm", "share_of_atoms": 0.562, "formation_energy_eV_per_atom": -0.663, "structure_is_from": "Alexandria"}, {"formula": "Pt3Sb2", "space_group": "R32", "share_of_atoms": 0.312, "formation_energy_eV_per_atom": -0.387, "structure_is_from": "our own calculations"}, {"formula": "TiPt3", "space_group": "P6_3/mmc", "share_of_atoms": 0.125, "formation_energy_eV_per_atom": -0.919, "structure_is_from": "the Materials Project"}], "energy_above_that_mixture_meV_per_atom": 80}, "structure": {"cell": {"a": 3.968, "c": 8.071}, "sites": [["Ti", "1a", 0, 0, 0], ["Pt", "1c", 0.5, 0.5, 0], ["Pt", "1d", 0.5, 0.5, 0.5], ["Pt", "4i", 0, 0.5, 0.2351], ["Sb", "1b", 0, 0, 0.5]], "relaxed_in": "r²SCAN", "before_relaxation": {"source": "a calculated one from the Alexandria database", "space_group": "P4/mmm", "cell": {"a": 3.996, "c": 8.148}, "sites": [["Ti", "1a", 0, 0, 0], ["Pt", "1c", 0.5, 0.5, 0], ["Pt", "1d", 0.5, 0.5, 0.5], ["Pt", "4i", 0, 0.5, 0.2346], ["Sb", "1b", 0, 0, 0.5]]}}, "notes_on_the_results": {"notes": ["No lower state came from starting with parallel or opposed spins."]}, "run_times": {"relaxation_and_ground_state": ["The learned potential PET-MAD, first guess at the structure, which DFT may not use (8 atoms): 15 s on 4 vCPUs (AMD EPYC).", "Our DFT code, r²SCAN single point, 10 runs: from 7 s (8 atoms, 294 k-points, light settings) to 22 s (16 atoms, 150 k-points, spin-polarised, light settings) on 4 vCPUs (AMD EPYC), summing to 2.0 min.", "Our DFT code, r²SCAN single point, 2 runs (16 atoms, spin-polarised, light settings): 10 s (196 k-points) and 12 s (150 k-points) on 16 vCPUs (AMD EPYC).", "Our DFT code, r²SCAN relaxation (8 atoms, 294 k-points, 5 steps): 14 s on 4 vCPUs (AMD EPYC).", "Our DFT code, r²SCAN single point with band energies (8 atoms, 384 k-points, bands at 164 k-points): 15 s on 4 vCPUs (AMD EPYC).", "Our DFT code, r²SCAN single point with density of states (8 atoms, 144 k-points, 1,152-point k-mesh for the density of states): 13 s on 4 vCPUs (AMD EPYC).", "Our DFT code, r²SCAN+SOC single point with density of states (8 atoms, 144 k-points, 1,152-point k-mesh for the density of states): 14 s on 16 vCPUs (AMD EPYC).", "Together these used 21 vCPU-minutes."]}}